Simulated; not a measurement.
{"formula": "AgCd2GaTe4", "space_group": "I-42m", "property": "lattice thermal conductivity", "of": {"temperature_K": 600}, "method": {"name": "the phonons' Boltzmann equation with three-phonon, four-phonon and isotope scattering, and wave-like tunnelling between branches, on forces from r²SCAN+rVV10", "program": "The DFT code, phono3py 4.13 and FourPhonon 1.3, with our own scripts for the force constants", "known_error": "In our tests near 300 K, some in PBEsol, crystals that were too anharmonic for this method or had imaginary modes came out at 0.3 to 4 times the measured value."}, "notes": ["The crystal is taken as perfectly ordered, and any mixing of its elements on one kind of site, as in a solid solution, would usually lower the conductivity, and greatly if their masses differ widely.", "Wavevectors q are in the reciprocal axes of the conventional cell.", "The values leave out spin–orbit coupling.", "The remaining notes are on the crystal's structure and ground state.", "r²SCAN+rVV10 puts Cu's and Ag's filled d levels too high, so such a compound's gap is typically 0.6 to 1.1 eV too narrow, and can close.", "With spin–orbit coupling a gap in r²SCAN+rVV10 is usually too narrow, so it needn't be nearer the real one than the gap without."], "caution": "Some of these results are doubtful; see the notes after them.", "values": {"conductivity_W_per_m_K": null}, "structure": {"cell": {"a": 6.424, "c": 12.54}, "sites": [["Ag", "2a", 0, 0, 0], ["Cd", "4d", 0, 0.5, 0.25], ["Ga", "2b", 0, 0, 0.5], ["Te", "8i", 0.2396, 0.2396, 0.3823]], "relaxed_in": "r²SCAN+rVV10", "starting_structure": "a guess, made by putting other elements into another crystal's structure, and relaxing or resizing it with learned potentials"}, "ground_state": {"method": "r²SCAN+rVV10", "program": "dft", "energy_above_hull_meV_per_atom": 6, "magnetic_order": "none"}, "notes_on_the_results": {"notes": ["The conductivity isn't settled, since in displacements as large as thermal motion's at 600 K the cubic forces are 32.7% of the harmonic ones, and we trust force constants of the lattice at rest only up to 30%. Its phonons' widths are on average 7.5% of their frequencies. The fitted force constants give no imaginary phonon.", "The solution itself came to 0.89 W/(m K), as a mean over directions. That and the figures below may be far off, and count as no values. In our tests, crystals that were too anharmonic mostly came out at 0.4 to 0.9 times their measured conductivities, but CuI at 4 times. The force constants were fitted to the forces in 140 randomly displaced supercells, with Born charges found by perturbation theory with r²SCAN.", "By direction, the solution came to 0.87 W/(m K) in the plane of a and b, and 0.93 along c.", "The heat capacity is 1.27 MJ/(m³ K). In displacements as large as classical thermal motion's, the cubic forces are 33% of the harmonic ones. The strongest bonds set that figure, which says little of a loosely held atom. Over all the modes, most of which carry little heat, the phonons' widths are on average 7.5% of their frequencies, and would be 4.6% without four-phonon scattering. Four-phonon collisions make 38% of the scattering of those that carry the heat.", "Half of the heat is carried by phonons below 19 cm⁻¹, and nine tenths below 68, in a spectrum that reaches 209 and whose widest gap runs from 163 to 192. Half is carried by free paths of over 29 nm, in modes that hold 0.56% of the heat capacity. Half is carried by phonons that are faster than 1.5 km/s, and half by those that live longer than 21 ps. These medians follow whichever modes still carry the heat, so more scattering can raise them.", "By frequency, in steps of 10 cm⁻¹ from zero, the shares of the heat are 20, 32, 21, 7, 6, 3, 3, 3 and 2%, with 3% above 90. By branch, counted from the lowest at each wavevector, the first 6 carry 34, 29, 12, 2, 4 and 4%, and the other 18 together 15%.", "These are the 8 modes with the largest shares of the heat on this mesh of 1,210 wavevectors, each with its number of equivalent wavevectors, its frequency, speed and lifetime, and their joint share: branch 1 at q = (1/11, 0, 0), ×4, 8 cm⁻¹, 1.8 km/s, 120 ps, 4.8%; branch 2 at q = (1/11, 0, 0), ×4, 9 cm⁻¹, 1.7 km/s, 130 ps, 4.6%; branch 3 at q = (0, 0, 1/5), ×2, 17 cm⁻¹, 3.1 km/s, 58 ps, 3.9%; branch 1 at q = (1/11, 0, 1/5), ×8, 9 cm⁻¹, 1.2 km/s, 110 ps, 3.5%; branch 2 at q = (1/11, 0, 1/5), ×8, 14 cm⁻¹, 1.8 km/s, 45 ps, 3.4%; branch 3 at q = (1/11, 0, 0), ×4, 15 cm⁻¹, 3.1 km/s, 23 ps, 2.7%; branch 2 at q = (0, 0, 1/5), ×2, 10 cm⁻¹, 1.8 km/s, 110 ps, 2.4%; branch 1 at q = (0, 0, 1/5), ×2, 10 cm⁻¹, 1.8 km/s, 110 ps, 2.4%. The modes nearest Γ also stand for the longer waves that the mesh misses, so their shares, and those of the lowest frequencies, depend on the mesh. The four-phonon rates are sampled at random, so the lifetime and share of a mode that is scattered mostly that way can be far off.", "It would be 76% higher without four-phonon scattering, the same with one isotope of each element, and the same by relaxation times, which treat every collision as resisting the flow. The rise without four-phonon scattering is more than those collisions' share suggests, partly since it rests on modes with little other scattering, which are sampled coarsely. Tunnelling between modes gives 14% of it, or 0.13 W/(m K), which is left out of the shares of the heat above. Our own correction for the longest sound waves, which phono3py's mesh samples poorly, gives 13% of the conductivity. In grains of 100 nm, whose walls scatter every phonon, it is 0.64 W/(m K), or 72% as much. Of the heat in those grains, tunnelling aside, half is carried below 25 cm⁻¹ and nine tenths below 76, and the lowest three branches carry 64%. Tunnelling isn't calculated again for the mean values without four-phonon scattering, with one isotope of each element and in grains, but is held at 0.13 W/(m K).", "By the fitted force constants, the lowest optical mode at Γ is 29 cm⁻¹, moving the atoms mostly perpendicular to c, with 40% of its kinetic energy on Te, 31% on Ag and 27% on Cd; and the lowest mode of the waves that double the cell, at q = (1/2, 1/2, 0), is 27 cm⁻¹, with 48% of its kinetic energy on Te, 32% on Cd and 20% on Ag. Under 40 cm⁻¹ the fit can be off by tens of cm⁻¹, and can hide a weak instability.", "At 600 K its phonons are strongly damped. Heat then also shifts their frequencies, which is left out, and can change the value by a third or more.", "A separate calculation of its harmonic spectrum, by frozen waves, found no imaginary mode at its own wavevectors."]}, "run_times": {"this_property": ["Drawing of randomly displaced supercells: 1 s on 4 vCPUs (AMD EPYC).", "r²SCAN+rVV10 single point, 128 runs: from 9 s (32 atoms, 2×2×2 k-mesh) to 44 s (40 atoms, 16 k-points) on 16 vCPUs (AMD EPYC), summing to 39 min.", "r²SCAN+rVV10 single point, 16 runs (24 atoms, 9 k-points): 27 to 36 s each on 4 vCPUs (AMD EPYC), summing to 8.6 min.", "r²SCAN DFPT permittivity and Born charges with their ground state (8 atoms, 5×5×5 k-mesh, 10×10×10 k-mesh for the density and further k-points of its own for the field's response): 1.9 min on 16 vCPUs (AMD EPYC).", "phono3py and FourPhonon, phonon Boltzmann transport with three-phonon scattering and randomly sampled four-phonon processes, after a fit of force constants to given forces (8 atoms, 1,210 three-phonon q-points): 2.7 min on 16 vCPUs (AMD EPYC).", "Together these used 12 vCPU-hours."]}}